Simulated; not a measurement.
{"formula": "K9Eu3Si12O32F2", "space_group": "P-1", "property": "electric field gradients and quadrupole couplings", "method": {"name": "r²SCAN", "program": "dft", "known_error": "In our tests on 74 crystals, none a known magnet or with a U, 83 quadrupole couplings lay typically 10% from the measured ones, but small ones can be far off, and in four salts with nearly degenerate d orbitals Fe's Mössbauer splittings were mostly 1.6 to 3 times too large."}, "notes": ["The gradients are for atoms at rest. Vzz is the tensor's principal value of largest size. A coupling is the size of eQVzz/h, for the isotope's tabulated quadrupole moment Q (Stone, IAEA, INDC(NDS)-0833, 2021). A site's number counts its element's sites in the structure's order.", "Spin–orbit coupling is left out, which can move the gradients at and beside Eu. In our tests it moved some heavy elements' by next to nothing, and Bi's in Bi₂Se₃ by over half.", "The gradients are those of the magnetic state, whose order, uneven filling of the orbitals or slight distortion can give a site a gradient or an asymmetry that the structure's symmetry forbids. Where it makes a site's atoms differ, the largest is given. An NQR line leaves out the hyperfine field of that order, which would split it.", "The remaining notes are on the crystal's structure and ground state.", "r²SCAN puts Eu's filled 4f levels too high, which narrows the gap of a compound of divalent Eu or closes it, and its volume can be 5% too small. It also binds trivalent Eu too weakly, by about 0.6 eV for each Eu atom beyond its usual error, in our test against measurement.", "Beside the open 4f shell of trivalent Ce, Eu or Yb, the gap in r²SCAN usually opens at the 4f levels, and was 4 to 8 times too narrow in our tests on five oxides.", "r²SCAN can choose the wrong magnetic order, or give one to a crystal that really has none."], "caution": "Some of these results are doubtful; see the notes after them.", "structure": {"cell": {"a": 6.902, "b": 11.407, "c": 11.489, "alpha": 87.64, "beta": 89.81, "gamma": 80.11}, "sites": [["K", "1a", 0, 0, 0], ["K", "2i", 0.2285, 0.3855, 0.9817], ["K", "2i", 0.3265, 0.1939, 0.2217], ["K", "2i", 0.3314, 0.1515, 0.7864], ["K", "2i", 0.485, 0.6702, 0.4883], ["Eu", "1f", 0.5, 0, 0.5], ["Eu", "2i", 0.0144, 0.5138, 0.6648], ["Si", "2i", 0.0507, 0.2316, 0.5113], ["Si", "2i", 0.1559, 0.9112, 0.3026], ["Si", "2i", 0.1644, 0.8623, 0.6907], ["Si", "2i", 0.1905, 0.6962, 0.1608], ["Si", "2i", 0.2197, 0.6653, 0.8832], ["Si", "2i", 0.4825, 0.4852, 0.2589], ["O", "2i", 0.0007, 0.6502, 0.2104], ["O", "2i", 0.011, 0.7912, 0.6255], ["O", "2i", 0.0255, 0.3742, 0.5174], ["O", "2i", 0.0455, 0.9933, 0.7254], ["O", "2i", 0.0459, 0.6014, 0.8434], ["O", "2i", 0.1172, 0.8173, 0.4069], ["O", "2i", 0.1895, 0.8375, 0.1822], ["O", "2i", 0.2144, 0.6848, 0.0214], ["O", "2i", 0.2189, 0.7958, 0.8186], ["O", "2i", 0.266, 0.1624, 0.5429], ["O", "2i", 0.311, 0.422, 0.3124], ["O", "2i", 0.3413, 0.5144, 0.6512], ["O", "2i", 0.3414, 0.9705, 0.3286], ["O", "2i", 0.3579, 0.8712, 0.6195], ["O", "2i", 0.3987, 0.6259, 0.2182], ["O", "2i", 0.437, 0.5827, 0.8618], ["F", "2i", 0.2448, 0.1586, 0.0044]], "relaxed_in": "r²SCAN", "starting_structure": "a measured one from the Crystallography Open Database"}, "values": {"sites": {"K1": {"Vzz_1e21_V_per_m2": -3.15, "asymmetry": 0.81, "Vzz_axis": "towards a neighbouring F", "isotope": "39K", "quadrupole_coupling_size_MHz": 4.59, "highest_NQR_line_MHz": 2.53}, "K2": {"Vzz_1e21_V_per_m2": -1.4, "asymmetry": 0.9, "Vzz_axis": "at 20° to its shortest bond (to F)", "isotope": "39K", "quadrupole_coupling_size_MHz": 2.03, "highest_NQR_line_MHz": 1.15}, "K3": {"Vzz_1e21_V_per_m2": 1.89, "asymmetry": 0.88, "Vzz_axis": "at 81° to its shortest bond (to F)", "isotope": "39K", "quadrupole_coupling_size_MHz": 2.76, "highest_NQR_line_MHz": 1.55}, "K4": {"Vzz_1e21_V_per_m2": -3.66, "asymmetry": 0.83, "Vzz_axis": "towards a neighbouring F", "isotope": "39K", "quadrupole_coupling_size_MHz": 5.34, "highest_NQR_line_MHz": 2.96}, "K5": {"Vzz_1e21_V_per_m2": -1.03, "asymmetry": 0.3, "Vzz_axis": "at 81° to its shortest bond (to O)", "isotope": "39K", "quadrupole_coupling_size_MHz": 1.51, "highest_NQR_line_MHz": 0.766}, "Eu1": {"Vzz_1e21_V_per_m2": null}, "Eu2": {"Vzz_1e21_V_per_m2": null}, "Si1": {"Vzz_1e21_V_per_m2": -3.6, "asymmetry": 0.85}, "Si2": {"Vzz_1e21_V_per_m2": -3.35, "asymmetry": 0.05}, "Si3": {"Vzz_1e21_V_per_m2": -3.46, "asymmetry": 0.12}, "Si4": {"Vzz_1e21_V_per_m2": -3.14, "asymmetry": 0.16}, "Si5": {"Vzz_1e21_V_per_m2": -2.95, "asymmetry": 0.21}, "Si6": {"Vzz_1e21_V_per_m2": -3.21, "asymmetry": 0.68}, "O1": {"Vzz_1e21_V_per_m2": 4.55, "asymmetry": 0.36, "isotope": "17O", "quadrupole_coupling_size_MHz": 2.82, "highest_NQR_line_MHz": 0.825}, "O2": {"Vzz_1e21_V_per_m2": 8.07, "asymmetry": 0.32, "isotope": "17O", "quadrupole_coupling_size_MHz": 5.0, "highest_NQR_line_MHz": 1.47}, "O3": {"Vzz_1e21_V_per_m2": 4.25, "asymmetry": 0.05, "isotope": "17O", "quadrupole_coupling_size_MHz": 2.63, "highest_NQR_line_MHz": 0.789}, "O4": {"Vzz_1e21_V_per_m2": 8.1, "asymmetry": 0.29, "isotope": "17O", "quadrupole_coupling_size_MHz": 5.02, "highest_NQR_line_MHz": 1.48}, "O5": {"Vzz_1e21_V_per_m2": 3.75, "asymmetry": 0.2, "isotope": "17O", "quadrupole_coupling_size_MHz": 2.32, "highest_NQR_line_MHz": 0.69}, "O6": {"Vzz_1e21_V_per_m2": 8.55, "asymmetry": 0.23, "isotope": "17O", "quadrupole_coupling_size_MHz": 5.3, "highest_NQR_line_MHz": 1.57}, "O7": {"Vzz_1e21_V_per_m2": 7.41, "asymmetry": 0.4, "isotope": "17O", "quadrupole_coupling_size_MHz": 4.59, "highest_NQR_line_MHz": 1.34}, "O8": {"Vzz_1e21_V_per_m2": 9.31, "asymmetry": 0.09, "isotope": "17O", "quadrupole_coupling_size_MHz": 5.77, "highest_NQR_line_MHz": 1.73}, "O9": {"Vzz_1e21_V_per_m2": 7.99, "asymmetry": 0.32, "isotope": "17O", "quadrupole_coupling_size_MHz": 4.95, "highest_NQR_line_MHz": 1.46}, "O10": {"Vzz_1e21_V_per_m2": 4.11, "asymmetry": 0.27, "isotope": "17O", "quadrupole_coupling_size_MHz": 2.54, "highest_NQR_line_MHz": 0.752}, "O11": {"Vzz_1e21_V_per_m2": 3.77, "asymmetry": 0.42, "isotope": "17O", "quadrupole_coupling_size_MHz": 2.33, "highest_NQR_line_MHz": 0.677}, "O12": {"Vzz_1e21_V_per_m2": 3.81, "asymmetry": 0.13, "isotope": "17O", "quadrupole_coupling_size_MHz": 2.36, "highest_NQR_line_MHz": 0.705}, "O13": {"Vzz_1e21_V_per_m2": 3.96, "asymmetry": 0.1, "isotope": "17O", "quadrupole_coupling_size_MHz": 2.45, "highest_NQR_line_MHz": 0.734}, "O14": {"Vzz_1e21_V_per_m2": 4.13, "asymmetry": 0.25, "isotope": "17O", "quadrupole_coupling_size_MHz": 2.55, "highest_NQR_line_MHz": 0.757}, "O15": {"Vzz_1e21_V_per_m2": 7.41, "asymmetry": 0.41, "isotope": "17O", "quadrupole_coupling_size_MHz": 4.59, "highest_NQR_line_MHz": 1.33}, "O16": {"Vzz_1e21_V_per_m2": 7.16, "asymmetry": 0.43, "isotope": "17O", "quadrupole_coupling_size_MHz": 4.43, "highest_NQR_line_MHz": 1.29}, "F": {"Vzz_1e21_V_per_m2": 0.57, "asymmetry": 0.87}}}, "ground_state": {"method": "r²SCAN", "program": "dft", "energy_above_hull_meV_per_atom": 0, "magnetic_order": "ferrimagnetic", "kind_of_order_is_decided_in_this_method": false}, "notes_on_the_results": {"notes": ["In 10²¹ V/m², Vzz comes out as +9.3 (asymmetry 0.66) at Eu1 and +13.0 (asymmetry 0.74) at Eu2. That isn't given as a value, since the f shell isn't half full, and this calculation can't be relied on for which of its orbitals are filled.", "Where the asymmetry is near 1, Vzz's sign and axis say little.", "The remaining notes are on the crystal's structure and ground state.", "Its Eu has a moment of about 6 μB, which marks it as trivalent, or nearly so. The real trivalent ion has no moment in its ground state, since its orbital moment, which is left out here, cancels its spin. r²SCAN also puts its one empty majority-spin 4f level at or just above the Fermi level, which closes any real gap or makes it far too narrow.", "The magnetic order is undecided, since the lowest states are too close to rank with confidence."]}, "run_times": {"this_property": ["r²SCAN single point with electric field gradients (58 atoms, 48 k-points, spin-polarised): 15 min on 16 vCPUs (AMD EPYC)."]}}